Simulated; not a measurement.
{"formula": "TbHoO2(OH)2", "space_group": "Pm", "property": "relaxed structure and formation energy", "method": {"name": "r²SCAN", "program": "our DFT code", "known_error": "On compounds of trivalent lanthanides with 4f in the core in our tests, it missed measured volumes by 1.5% and five formation enthalpies by 0.1 eV per atom on average. Its competing phases and elements may have used any of our builds. Put on one zero, their energies agreed within 0.13 meV per atom in nine of ten, but about one magnetic run in fifty ended in another state."}, "notes": ["A learned potential took the relaxation's first steps, and DFT finished it. No distortion of lower symmetry was looked for, except any that an order of spins or orbitals brings, so the crystal may be unstable against one.", "The hull is built from a list of measured and predicted phases of these elements, in the same method. Most of those were relaxed by a learned potential and then loosely by DFT, which in a few left the potential's cell as it was.", "The formation energy leaves out zero-point energy, which matters with so much hydrogen.", "A label such as O1 counts that element's sites, in the structure's order.", "Our list of phases has no other structure of this formula, so none was compared.", "Tb and Ho are calculated as trivalent, with their 4f electrons held in the core, so those moments and levels are left out. Their PAW files are pslibrary's, regenerated with an added f projector that was set by agreement with VASP.", "Holding 4f in the core leaves false steps in formation energy from one lanthanide to the next. In our tests against measurement, and relative to La₂O₃, the sesquioxides in plain r²SCAN are bound too weakly by 0.4 eV for each Pr, 0.25 for Nd and 0.1 for Sm, and too strongly by up to 0.1 for Tb to Er and 0.2 for Tm. Gd's and Lu's, with 4f in the valence, are 0.15 and 0.2 too weak on that scale. The steps are smaller in alloys. The energy above the hull mostly cancels these steps. A frozen 4f shell overstates the lanthanides' contraction. In our r²SCAN tests against measured cells, insulators' volumes were typically 2% too large with Pr or Nd and 1 to 2% too small with Dy to Tm, against 0.5% too large with Y, La or Lu. Tb's filled 4f level can really lie above the anions' bands, and narrow the gap greatly. Tb₂O₃'s measured optical gap is 3.8 eV (quoted by Gillen et al., arXiv:1208.0503), while in our test HSE06 gave 5.1 with Tb's 4f shell frozen.", "The gap in r²SCAN is usually too narrow, unless a real 4f level lies inside it."], "structure": {"cell": {"a": 4.294, "b": 3.632, "c": 5.96, "beta": 109.03}, "sites": [["Tb", "1a", 0, 0, 0], ["Ho", "1b", 0.3339, 0.5, 0.6213], ["O", "1a", 0.4197, 0, 0.3753], ["O", "1a", 0.4309, 0, 0.8574], ["O", "1b", 0.8991, 0.5, 0.757], ["O", "1b", 0.9184, 0.5, 0.2518], ["H", "1a", 0.6517, 0, 0.3969], ["H", "1b", 0.6898, 0.5, 0.2403]], "relaxed_in": "r²SCAN", "before_relaxation": {"source": "a calculated one from the Open Quantum Materials Database", "space_group": "Pm", "cell": {"a": 4.291, "b": 3.601, "c": 5.931, "beta": 109.47}, "sites": [["Tb", "1a", 0, 0, 0], ["Ho", "1b", 0.3292, 0.5, 0.6189], ["O", "1a", 0.4194, 0, 0.3763], ["O", "1a", 0.4306, 0, 0.8599], ["O", "1b", 0.8958, 0.5, 0.7539], ["O", "1b", 0.912, 0.5, 0.2489], ["H", "1a", 0.6564, 0, 0.404], ["H", "1b", 0.6756, 0.5, 0.2241]]}}, "values": {"formation_energy_eV_per_atom": -2.895, "energy_above_hull_meV_per_atom": 1, "band_gap_eV": 4.64, "gap_is_direct": false, "least_direct_gap_eV": 4.71, "density_g_per_cm3": 7.37, "volume_Å3_per_atom": 10.98, "magnetic_order_without_4f_moments": "none", "dimensions_of_bonding": 3, "is_polar": true, "nearest_neighbours_Å": {"O–H": 0.96, "Ho–O": 2.25, "Tb–O": 2.27}, "neighbours": {"Tb": "7 O at 2.27 to 2.45 Å", "Ho": "7 O at 2.25 to 2.44 Å", "O1": "1 H at 0.96 Å, 1 Tb at 2.37 Å and 2 Ho at 2.44 Å", "O2": "2 Ho at 2.25 Å and 2 Tb at 2.27 and 2.31 Å", "O3": "2 Ho at 2.26 and 2.29 Å and 2 Tb at 2.27 Å", "O4": "1 H at 0.96 Å, 1 Ho at 2.34 Å and 2 Tb at 2.45 Å", "H1 and H2": "1 O at 0.96 Å, facing 2 O at 2.43 to 2.45 Å (O–H···O 122 to 124°)"}, "shortest_distances_of_other_pairs_Å": {"Tb–Ho": 3.52, "Tb–Tb": 3.63, "Ho–Ho": 3.63}, "lowest_mixture_of_other_formulas": [{"formula": "HoO(OH)", "space_group": "P2_1/m", "share_of_atoms": 0.5, "formation_energy_eV_per_atom": -2.914, "structure_is_from": "the Materials Project"}, {"formula": "TbO(OH)", "space_group": "P2_1/m", "share_of_atoms": 0.5, "formation_energy_eV_per_atom": -2.877, "structure_is_from": "the Materials Project"}], "energy_above_that_mixture_meV_per_atom": 1}, "notes_on_the_results": {"notes": ["Through its 7 O, Tb shares edges with 2 Tb and 6 Ho, and corners with 2 Tb. Through its 7 O, Ho shares edges with 6 Tb and 2 Ho, and corners with 2 Ho.", "The formation energy is relative to hcp Tb (taken without spin, though weak 5d moments would lower that metal by about 20 meV per atom in r²SCAN with 4f frozen), hcp Ho (taken without spin, though weak 5d moments would lower that metal by about 20 meV per atom in r²SCAN with 4f frozen), O₂ molecules and H₂ molecules.", "No moments survive from a start with parallel spins.", "The band gap is indirect, from the zone-boundary point k = (0, 0, 0.5) to Γ. The least direct gap lies at Γ. Here k is in the reciprocal axes of the conventional cell."]}, "run_times": {"relaxation_and_ground_state": ["The learned potential PET-OMat, first guess at the structure, which DFT may not use (8 atoms): 10 s on 4 vCPUs (AMD EPYC).", "Our DFT code, r²SCAN single point, 2 runs (8 atoms): 14 s (96 k-points, spin-polarised) and 22 s (440 k-points) on 4 vCPUs (Intel Xeon).", "Our DFT code, r²SCAN relaxation (8 atoms, 96 k-points, 8 steps): 13 s on 4 vCPUs (Intel Xeon).", "Our DFT code, r²SCAN single point with band energies, 2 runs (8 atoms, 96 k-points): 12 s (bands at 20 k-points) and 16 s (bands at 198 k-points) on 4 vCPUs (Intel Xeon).", "Together these used 5.8 vCPU-minutes."]}}